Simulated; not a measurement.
{"formula": "Y3Rh5Si2", "space_group": "P4/mbm", "property": "plasma frequency and Fermi velocity", "method": {"name": "r²SCAN", "program": "The DFT code and BoltzTraP2 26.3.1", "known_error": "In our tests on 28 metals, its plasma frequencies missed the measured ones by 13% in the median and were mostly too high, most of all in the magnets Fe and FeSn, at 1.7 and 2.6 times the measured."}, "notes": ["BoltzTraP2 interpolated the bands from 175 irreducible k-points. The sums over the Fermi surface are at 300 K, without spin–orbit coupling. The plasma frequency is Drude's, unscreened. All electrons are taken to have one mean free path λ, which isn't calculated. Correlations that make electrons heavier are left out."], "caution": "Some of these results are doubtful; see the notes after them.", "values": {"plasma_frequency_eV": 3.9, "rms_fermi_velocity_1e5_m_per_s": 6.22, "resistivity_times_mean_free_path_1e-16_ohm_m2": 20.8, "lowest_plasma_frequency_eV": 1.74, "highest_plasma_frequency_eV": 6.29, "resistivity_times_mean_free_path_along_best_axis_1e-16_ohm_m2": 8.41, "resistivity_times_mean_free_path_along_worst_axis_1e-16_ohm_m2": 78.1}, "structure": {"cell": {"a": 9.966, "c": 3.508}, "sites": [["Y", "2a", 0, 0, 0], ["Y", "4g", 0.1744, 0.6744, 0], ["Rh", "2c", 0, 0.5, 0.5], ["Rh", "8j", 0.0705, 0.2242, 0.5], ["Si", "4g", 0.3783, 0.8783, 0]], "relaxed_in": "r²SCAN", "starting_structure": "a calculated one from the Alexandria database"}, "ground_state": {"method": "r²SCAN", "program": "dft", "energy_above_hull_meV_per_atom": 17, "magnetic_order": "none"}, "notes_on_the_results": {"notes": ["The plasma frequency is 1.74 eV in the ab plane and 6.29 along c, with a root mean square of 3.90. On their own k-mesh, these sums have 0.26 states per eV and atom at the Fermi level.", "The resistivity times λ is 78.1 × 10⁻¹⁶ Ω m² in the ab plane and 8.41 along c, with a harmonic mean of 20.8.", "Its free electrons move almost only along one direction. Such a metal often opens a gap by a Peierls distortion, which needs a larger cell or less symmetry than the relaxation allows."]}, "run_times": {"this_property": ["r²SCAN single point with band energies, 5 runs (20 atoms, 126 k-points): from 17 s (bands at 36 k-points) to 69 s (bands at 320 k-points) on 16 vCPUs, summing to 2.8 min.", "BoltzTraP2, band interpolation and Boltzmann transport, 3 runs (20 atoms, 13 bands): from 4 s (36 irreducible k-points) to 4 s (175 irreducible k-points) on 4 vCPUs (AMD EPYC), summing to 12 s.", "Together these used 46 vCPU-minutes."]}}